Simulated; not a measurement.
{"formula": "Lu2O3", "space_group": "Ia-3", "property": "the elastic constants, and the bulk, shear and Young's moduli", "method": {"name": "small strains, starting from the crystal as relaxed in r²SCAN", "program": "our DFT code", "run_in": "r²SCAN", "as_run": ["Our DFT code strained the relaxed crystal, in r²SCAN."], "in_general": "The cell is strained slightly along each independent direction, its atoms are relaxed, and the elastic constants are read from the stresses, in the ground state's own method and magnetic order. The moduli are Hill's means for a dense polycrystal at 0 K. They say how a perfect crystal gives at first, and nothing of when it yields or breaks. Our DFT code, VASP or ABINIT gives the forces and stresses, and our own scripts fit the constants to them. Outside our DFT code they also relax the atoms, and they correct VASP's stress for its cutoff."}, "notes": ["Our DFT code strained the relaxed crystal, in r²SCAN."], "values": {"bulk_modulus_in_GPa": 163, "shear_modulus_in_GPa": 75, "Young's_modulus_in_GPa": 195}, "structure": {"cell": {"a": 10.358}, "sites": [["Lu", "8a", 0, 0, 0], ["Lu", "24d", 0.2831, 0, 0.25], ["O", "48e", 0.0975, 0.1417, 0.6299]], "relaxed_in": "r²SCAN", "starting_structure": "a published one from the Crystallography Open Database, whose coordinates are uncertain"}, "notes_on_the_results": {"notes": ["Elastic constants in GPa (atoms relaxed under strains of about 1%): C₁₁ = 248, C₁₂ = 121, C₄₄ = 83.3.", "A polycrystal, by Hill's mean: bulk modulus 163 GPa, shear modulus 74.8 GPa, Young's modulus 195 GPa, Poisson's ratio 0.30."]}, "run_times": {"this_calculation": ["Our DFT code, r²SCAN relaxation in a fixed cell for the elastic constants, 3 runs (40 atoms, 32 k-points): from 17 s (1 step) to 33 s (4 steps) on 16 vCPUs (AMD EPYC), summing to 80 s."]}}